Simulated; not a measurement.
{"formula": "MnCoGa2", "space_group": "I4/mmm", "property": "magnetic ground state among collinear orders", "method": {"name": "r²SCAN", "program": "dft", "known_error": "On metals of V to Ni other than oxides and halides in our tests, it told rightly whether a magnet has a net moment or is an antiferromagnet in 82 of 96, made strong magnets' net moments 14% too large on average, and gave moments to 13 of 22 that have no magnetic order. Its competing phases and elements may have used any of our builds. Put on one zero, their energies agreed within 0.13 meV per atom in nine of ten, but about one magnetic run in fifty ended in another state."}, "notes": ["The moments are spins alone, and a site's is that within a sphere whose radius is about 0.4 of its atom's shortest bond.", "r²SCAN puts the magnetic metals Cr, Fe and Co too low in energy beside many of their compounds, so one that has been made can seem unstable, most of all where that element is among its competing phases.", "Plain r²SCAN's moments in the antiferromagnetic metals that we tested were about right where the measured ones are large, but 1 to 2 μB too high where those are about 2 μB or less. Plain r²SCAN also gives moments, small or large, to many metals that have no magnetic order."], "caution": "Some of these results are doubtful; see the notes after them.", "values": {"magnetic_order": "antiferromagnetic", "kind_of_order_is_decided_in_this_method": true, "net_moment_μB_per_formula_unit": 0.0, "site_moments_μB": {"Mn": [3.5, -3.5], "Co": [1.33, -1.33]}, "list_of_orders_from_another_structure_or_filling": [{"order": "parallel spins", "energy_meV_per_magnetic_atom": 0}, {"order": "spins opposed in 2/3 of the Co–Mn pairs at 2.96 Å (0.8 μB on Co)", "energy_meV_per_magnetic_atom": 37}, {"order": "spins opposed in 1/4 of the Co–Mn pairs at 2.96 Å (0.7 μB on Co)", "energy_meV_per_magnetic_atom": 37}, {"order": "spins opposed in 1/6 of the Co–Mn pairs at 2.96 Å (1.0 μB on Co)", "energy_meV_per_magnetic_atom": 38}, {"order": "Co opposed to Mn (spins opposed in all of the Co–Mn pairs at 2.96 Å)", "energy_meV_per_magnetic_atom": 139}]}, "measured": ["Measured on CoMnGa2 (Fm-3m): saturation moment per atom 0.335 μB (5 K, magnetometry)."], "structure": {"cell": {"a": 3.804, "c": 7.232}, "sites": [["Mn", "2a", 0, 0, 0], ["Co", "2b", 0, 0, 0.5], ["Ga", "4d", 0, 0.5, 0.25]], "relaxed_in": "r²SCAN", "starting_structure": "a calculated one from the Open Quantum Materials Database"}, "ground_state": {"method": "r²SCAN", "program": "dft", "energy_above_hull_meV_per_atom": 50}, "notes_on_the_results": {"notes": ["By their coarse meshes of k-points, the list's energies can be several meV off.", "The runs in the list of orders may have had another structure, spin state or filling of the orbitals than the ground state, so their energies needn't measure the coupling of its spins.", "The starting structure has space group Fm-3m with 4 atoms in the primitive cell.", "Spins are parallel out to 2.69 Å, and opposed in all of the Co–Mn pairs at 3.62 Å and in none of the Co–Co pairs at 3.80 Å. The spins form alternating (001) layers, 3.6 Å apart. In the usual cubic axes of the undistorted crystal, they are (100) layers.", "This is the lowest state found from eight collinear starts and from another calculation's result. The list's distances and energies, per Mn or Co atom, are from rougher runs with fewer k-points, on the structure to which parallel spins first relaxed. The order that ends lowest has 1/3 at 2.96 Å opposed. With the two compared states relaxed and with the full k-points, this state lies 82 meV per Mn or Co atom below parallel spins. The two may differ in their structure, moments or orbitals as well as their order, so that needn't be a coupling of the spins, and the lead may be smaller. The list leaves out further states.", "Parallel spins end 28 meV per Mn or Co atom lower from a later start than from an earlier one, which may come from another structure, other moments or another filling of the orbitals.", "The search for the ground state also went on from the structure and moments of another calculation of this crystal, which had ended lower than its usual starts, and whose times aren't counted here. That calculation began from its own structure, in space group I4/mmm, which may have been a measured one."]}}